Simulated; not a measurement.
{"film": "amorphous SiOCN with 11% H", "guest": "Mn", "method": "Plane-wave PAW DFT in our DFT code, at Γ, in fixed periodic cells with one added atom of the guest. Many starts were proposed by a learned potential, and r²SCAN found every structure here, with a cutoff of 330 eV, coarse grids and a held total spin. Energies are single points at those structures, with a free spin and the program's search for lower electronic states, in r²SCAN, r²SCAN+rVV10 and PBEsol at 570 eV, and in HSE06 and DD-PBE0 at 510 eV. (The cutoffs are smooth, and the program's warnings quote their upper ends, 10% higher.) Another method may prefer another site, spin or path than r²SCAN's. DD-PBE0 is PBE0 with 1/ε∞ of exact exchange, here 0.36. A full shell with a wide gap was tested for a magnetic state only in r²SCAN. There is no spin–orbit coupling, and no thermal or zero-point term. A cell's highest filled and lowest empty Kohn–Sham levels are given where they lie at the guest, shifted for its images, which can put them outside the gap.", "cells": "The film is modelled by 5 periodic cells, with no surface, which were chosen from 12 for a low energy and a wide gap. The learned potential PET-MAD-S 1.6 then relaxed each, with or without a brief anneal, and kept whichever of 40 or more local disturbances lowered it, and r²SCAN+rVV10 relaxed it to zero stress. This record uses 3 of them.", "check_against_measurements": "We found no measured energy of solution or charge level to check these against. Ten ions' bonds in silica, two silicate glasses and As₂Se₃ were a mean of 3.7% from those in X-ray absorption, and mostly too long, which missed our mark of 3%. The measured ions have compensating charges nearby, which these lack, and six are in a glass of another composition.", "known_errors": "Cells scatter by a median 0.14 eV, and in 10 trials another seed's first search moved the stablest energy by a mean of 0.15 eV (each about 6% of a typical one), and at worst by 0.65 eV. In cells four times as large, 9 energies at charge +1 moved by a mean of 0.02 eV (about 1%), 16 at +2 by 0.10 eV (2%), and 10 at higher charges by 0.25 eV (5%), and at worst by 0.53 eV. About a tenth of charged sites have a potential that is centred away from the guest, and can be further off. VASP's r²SCAN, at the same structures, differed from 21 energies of solution by a mean of 0.04 eV (1.5%). A search twice as hard found a site over 0.1 eV lower for 16 of 81 charges, and ended that much higher for 3. Real films have rarer and deeper sites, and other defects, than a few small cells do, and their density may differ.", "film_alone": {"atoms_in_a_cell": {"Si": 40, "O": 40, "N": 18, "C": 10, "H": 14}, "density_g_per_cm3": 2.35, "r²SCAN_permittivity_at_Γ_as_a_median_of_three_cells": {"static": 4.79, "optical": 2.75}, "gap_at_Γ_eV": {"r²SCAN": 4.75, "r²SCAN+rVV10": 4.66, "PBEsol": 4.15, "HSE06": 5.63, "DD-PBE0": 7.36}}, "definitions": "An energy of solution is that of moving one atom from its own crystal (Mn started in its antiferromagnetic tetragonal (γ) form, which in r²SCAN and r²SCAN+rVV10 slides to bcc, relaxed in each semilocal method on a dense mesh), or from the vacuum, to the lowest site found in a cell. Any electrons go to or from the middle of that method's gap. A real contact sets another Fermi level, and each eV higher adds the charge × 1 eV, so a negative energy needn't mean that the metal dissolves. A charge is the whole cell's, and needn't be the guest's oxidation state. Its images are corrected by Kumagai and Oba's scheme. Charges from 0 to +3 were tried. A learned potential relaxed over 100 starts in a cell, in its voids and its bonds, and at each charge r²SCAN relaxed the lowest few and some others. In cell 3 r²SCAN also started from low sites found there for Mg. The guest replaces no atom, so a slow reaction with the film could end lower. A charge has values only if r²SCAN leaves no loose electron, hole or spin in the film in at least half of the cells, though the film's own bonds may take up or give a pair of electrons. A level under 0 or over the gap lies in a band. Two of the film's atoms count as bonded up to 0.33 Å over their covalent radii's sum, unless both are Si, Ge, B or P and they share two or more N, O or C neighbours. A bond is listed as broken or made only if their distance also changes by over 0.5 Å, and a metal's contacts with metals, Si or Ge aren't listed.", "stablest_charge_at_mid-gap": {"r²SCAN": "0", "r²SCAN+rVV10": "0", "PBEsol": "0", "HSE06": "0", "DD-PBE0": "0"}, "its_mean_energy_of_solution_eV": {"from_its_crystal": {"r²SCAN": 1.03, "r²SCAN+rVV10": 0.97, "PBEsol": 2.24}, "from_the_free_atom": {"r²SCAN": -2.2, "r²SCAN+rVV10": -2.49, "PBEsol": -2.31, "HSE06": -1.68, "DD-PBE0": -1.7}}, "references'_moments_μB": {"the_free_atom": 5.0, "an_atom_of_its_crystal": {"r²SCAN": 3.7, "r²SCAN+rVV10": 3.7, "PBEsol": 0.9}}, "mean_charge_levels_over_the_valence_edge_eV": {"r²SCAN": {"+2/+1": 1.57, "+1/0": 1.66}, "r²SCAN+rVV10": {"+2/+1": 1.57, "+1/0": 1.68}, "PBEsol": {"+2/+1": 1.19, "+1/0": 1.67}, "HSE06": {"+2/0": 2.31}, "DD-PBE0": {"+2/0": 3.29}}, "methods_agree_on": {"the_stablest_charge": true, "the_sign_from_its_crystal": true, "the_sign_from_the_free_atom": true}, "by_charge": {"0": {"mean_from_its_crystal_eV": {"r²SCAN": 1.03, "r²SCAN+rVV10": 0.97, "PBEsol": 2.24}, "mean_from_the_free_atom_eV": {"r²SCAN": -2.2, "r²SCAN+rVV10": -2.49, "PBEsol": -2.31, "HSE06": -1.68, "DD-PBE0": -1.7}, "r²SCAN_lowest_sites": {"cell 2": {"from_its_crystal_eV": 1.12, "film's_bonds_changed": {"broken": {"N–H": 1}}, "neighbours_Å": "H 1.68, N 2.02, N 2.31", "guest's_Bader_charge_e": 1.25, "cell's_moment_μB": 5.0, "guest's_Hirshfeld_moment_μB": 4.67, "highest_filled_level": {"over_the_film's_valence_edge_eV": 0.94, "share_on_the_guest": 0.42}, "lowest_empty_level": {"over_the_film's_valence_edge_eV": 3.99, "share_on_the_guest": 0.73}}, "cell 3": {"from_its_crystal_eV": 0.6, "film's_bonds_changed": {"broken": {"Si–C": 1}}, "neighbours_Å": "C 2.04, O 2.29, Si 2.45", "guest's_Bader_charge_e": 1.08, "cell's_moment_μB": 5.0, "guest's_Hirshfeld_moment_μB": 4.7, "highest_filled_level": {"over_the_film's_valence_edge_eV": 1.25, "share_on_the_guest": 0.27}, "lowest_empty_level": {"over_the_film's_valence_edge_eV": 4.13, "share_on_the_guest": 0.7}, "atoms_within_3.6_Å_of_the_guest_xyz": "C 0.60 -0.96 -1.70; O -1.35 1.64 -0.86; Si 0.36 1.70 1.72; H 0.67 -2.03 -1.47; H -0.15 -0.87 -2.50; O -2.95 -0.27 -0.54; O -1.65 -2.03 1.72; Si -2.57 0.85 -1.66; O -1.09 2.57 1.61; Si 2.20 -0.53 -2.43; O -2.01 0.33 2.68; Si -2.02 2.73 0.30; O 1.24 3.03 1.25; O 0.58 1.18 3.30"}}}, "+1": {"mean_from_its_crystal_eV": {"r²SCAN": 1.74, "r²SCAN+rVV10": 1.62, "PBEsol": 2.64}, "mean_from_the_free_atom_eV": {"r²SCAN": -1.48, "r²SCAN+rVV10": -1.83, "PBEsol": -1.91, "HSE06": -1.01, "DD-PBE0": -1.04}, "r²SCAN_lowest_sites": {"cell 1": {"charge_correction_in_that_eV": 0.34, "film's_bonds_changed": {"broken": {"N–H": 1}}, "neighbours_Å": "H 1.56, N 1.94, O 2.10, O 2.23, O 2.39, N 2.41", "guest's_Bader_charge_e": 1.48, "cell's_moment_μB": 4.0, "guest's_Hirshfeld_moment_μB": 3.83, "highest_filled_level": {"over_the_film's_valence_edge_eV": -0.47, "share_on_the_guest": 0.51}, "lowest_empty_level": {"over_the_film's_valence_edge_eV": 1.94, "share_on_the_guest": 0.4}}, "cell 2": {"from_its_crystal_eV": 1.98, "charge_correction_in_that_eV": 0.35, "film's_bonds_changed": {"broken": {"Si–C": 3}, "made": {"Si–Si": 1, "Si–O": 1, "C–C": 1}}, "neighbours_Å": "C 2.01, O 2.12, O 2.28, Si 2.33, O 2.59", "guest's_Bader_charge_e": 0.92, "cell's_moment_μB": 4.0, "guest's_Hirshfeld_moment_μB": 3.9, "highest_filled_level": {"over_the_film's_valence_edge_eV": 0.56, "share_on_the_guest": 0.43}, "lowest_empty_level": {"over_the_film's_valence_edge_eV": 2.99, "share_on_the_guest": 0.79}}, "cell 3": {"from_its_crystal_eV": 1.0, "charge_correction_in_that_eV": 0.31, "film's_bonds_changed": {"broken": {"Si–C": 1, "Si–O": 1, "N–H": 1, "C–H": 1}, "made": {"Si–O": 1, "C–H": 2}}, "neighbours_Å": "N 2.19, O 2.20, N 2.24, N 2.45, O 2.54, O 2.64", "guest's_Bader_charge_e": 1.47, "cell's_moment_μB": 4.0, "guest's_Hirshfeld_moment_μB": 4.58, "highest_filled_level": {"over_the_film's_valence_edge_eV": 0.37, "share_on_the_guest": 0.02}, "lowest_empty_level": {"over_the_film's_valence_edge_eV": 2.78, "share_on_the_guest": 0.03}}}}, "+2": {"mean_from_its_crystal_eV": {"r²SCAN": 2.55, "r²SCAN+rVV10": 2.38, "PBEsol": 3.53}, "mean_from_the_free_atom_eV": {"r²SCAN": -0.67, "r²SCAN+rVV10": -1.07, "PBEsol": -1.02, "HSE06": -0.67, "DD-PBE0": -0.92}, "r²SCAN_lowest_sites": {"cell 1": {"charge_correction_in_that_eV": 1.34, "film's_bonds_changed": "none", "neighbours_Å": "O 2.11, O 2.15, O 2.20, O 2.26, O 2.37", "guest's_Bader_charge_e": 1.57, "cell's_moment_μB": 5.0, "guest's_Hirshfeld_moment_μB": 4.65, "lowest_empty_level": {"over_the_film's_valence_edge_eV": 1.69, "share_on_the_guest": 0.87}, "atoms_within_3.6_Å_of_the_guest_xyz": "O -1.19 -0.30 1.72; O 1.76 1.05 -0.65; O -1.83 -1.08 -0.58; O 0.84 -2.10 -0.14; O -0.54 1.97 -1.21; Si 1.00 2.04 -1.79; Si -2.63 -0.83 0.87; Si 2.54 -2.07 0.05; O -1.51 2.76 0.94; Si -0.23 -3.37 0.20; Si -0.48 -0.71 3.27; O -0.63 -1.87 -2.82; Si -1.91 -2.19 -1.88; N 2.85 -1.39 1.59; O -1.09 -3.05 1.52; Si -1.50 3.20 -0.62"}, "cell 2": {"from_its_crystal_eV": 2.61, "charge_correction_in_that_eV": 1.39, "film's_bonds_changed": "none", "neighbours_Å": "O 2.09, O 2.16, N 2.26, N 2.32", "guest's_Bader_charge_e": 1.5, "cell's_moment_μB": 5.0, "guest's_Hirshfeld_moment_μB": 4.62, "lowest_empty_level": {"over_the_film's_valence_edge_eV": 1.32, "share_on_the_guest": 0.87}}, "cell 3": {"from_its_crystal_eV": 2.38, "charge_correction_in_that_eV": 1.36, "film's_bonds_changed": "none", "guest's_Bader_charge_e": 1.53, "cell's_moment_μB": 5.0, "guest's_Hirshfeld_moment_μB": 4.6, "lowest_empty_level": {"over_the_film's_valence_edge_eV": 1.84, "share_on_the_guest": 0.85}}}}}, "charges_with_no_value": {"+3": "In r²SCAN a hole lies in the film, or in a new bond between its anions, in most or all of the cells."}, "doubts": ["Some of these results are doubtful; see the notes after them."], "notes_on_the_results": {"doubts": ["No lower charge than the stablest was tried.", "At charge +1 in cell 3, the film ends 0.57 eV lower in r²SCAN once the guest is taken out again, and that gain isn't counted.", "At charge +1, the cells' sites rank quite differently in PBEsol and DD-PBE0 than in r²SCAN, so the mean there is probably too high, and its levels unsure."]}, "run_times": ["the guest's starting places, by geometry alone, 3 runs: 13 to 14 s each on 4 vCPUs (AMD EPYC 9755).", "relaxations with a learned potential, and not DFT, 24 runs (123 atoms): 5 to 34 s each on one shared H100.", "relaxations at each charge, in r²SCAN at the searches' cutoff, in our DFT code, 3 runs (123 atoms): 209 to 237 s each on one H100.", "single points in r²SCAN, then r²SCAN+rVV10, then PBEsol, with the search for lower states, in our DFT code, 12 runs (122 to 123 atoms): 45 to 356 s each on 8 vCPUs (AMD EPYC, AMD EPYC 9755).", "single points in HSE06, then DD-PBE0, with the search for lower states, in our DFT code, 3 runs (122 atoms): 16 to 19 s each on one H200.", "relaxations of the film with the guest taken out, in r²SCAN at the searches' cutoff, in our DFT code, 6 runs (122 atoms): 136 to 423 s each on 4 vCPUs (AMD EPYC 9755).", "single points in r²SCAN, with the search for lower states, in our DFT code, 5 runs (122 atoms): 51 to 77 s each on 8 vCPUs (AMD EPYC 9755).", "single points in HSE06, then DD-PBE0, with the search for lower states, in our DFT code, 8 runs (123 atoms): 28 to 48 s each on one H100.", "relaxations at each charge, in r²SCAN at the searches' cutoff, in our DFT code, 3 runs (123 atoms): 364 to 404 s each on 4 vCPUs (AMD EPYC 9755).", "single points in HSE06, then DD-PBE0, with the search for lower states, in our DFT code (123 atoms): 817 s on 16 vCPUs (AMD EPYC 9755).", "the free atom in r²SCAN, in our DFT code (1 atoms): 28 s on 8 vCPUs (AMD EPYC).", "the free atom in r²SCAN+rVV10, in our DFT code (1 atoms): 37 s on 8 vCPUs (AMD EPYC).", "the free atom in PBEsol, in our DFT code (1 atoms): 21 s on 8 vCPUs (AMD EPYC).", "the free atom in HSE06, in our DFT code (1 atoms): 31 s on 8 vCPUs (AMD EPYC).", "the free atom in DD-PBE0, in our DFT code (1 atoms): 64 s on 8 vCPUs (AMD EPYC 9755).", "the guest's own crystal, relaxed in r²SCAN, in our DFT code (2 atoms): 22 s on 8 vCPUs (AMD EPYC).", "the guest's own crystal, relaxed in r²SCAN+rVV10, in our DFT code (2 atoms): 30 s on 8 vCPUs (AMD EPYC).", "the guest's own crystal, relaxed in PBEsol, in our DFT code (2 atoms): 14 s on 8 vCPUs (AMD EPYC)."]}